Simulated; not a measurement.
{"formula": "SrRuRhSb2", "space_group": "I-4m2", "property": "Bader charges", "method": {"name": "r²SCAN, with Bader's analysis of the density", "program": "our DFT code", "known_error": "In our tests on over 100 crystals, our DFT code's and VASP's mean charges of an element differed by 0.01 e in the median, and by about 0.3 e at most, in perchlorates, where our DFT code's match a calculation with all the electrons."}, "notes": ["A Bader charge is not an oxidation state: in a salt it's usually smaller, and in an alloy it also counts how the atoms share the space.", "Our own script averages the atoms' charges, and gives any maximum of the density on a bond between two like atoms of a non-metal or metalloid to those atoms.", "Electrons between the atoms, as in an electride, count as an atom's unless the density has a maximum there.", "The values leave out spin–orbit coupling."], "structure": {"cell": {"a": 4.372, "c": 11.914}, "sites": [["Sr", "2a", 0, 0, 0], ["Ru", "2c", 0, 0.5, 0.25], ["Rh", "2d", 0, 0.5, 0.75], ["Sb", "4e", 0, 0, 0.3664]], "relaxed_in": "r²SCAN", "starting_structure": "a calculated one from the Alexandria database"}, "values": {"mean_charges_e": {"Sr": 1.42, "Ru": -0.47, "Rh": -0.63, "Sb": -0.16}, "mean_basin_volumes_Å3": {"Sr": 19.4, "Ru": 21.0, "Rh": 21.0, "Sb": 26.2}}, "ground_state": {"method": "r²SCAN", "program": "our DFT code", "energy_above_hull_meV_per_atom": 57, "magnetic_order": "none"}, "run_times": {"this_property": ["Our DFT code, r²SCAN single point with Bader charges (5 atoms, 864 k-points): 22 s on 4 vCPUs (AMD EPYC)."]}}